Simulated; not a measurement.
{"formula": "Re3As7", "space_group": "Im-3m", "property": "Raman spectrum", "method": {"name": "harmonic modes at Γ, from force constants by perturbation theory in r²SCAN", "program": "The DFT code, with our own scripts for the modes and their symmetries", "known_error": "In our tests on 8 metals, half of 23 measured Raman lines were met within 2.1%, but three were 13 to 15% off."}, "notes": ["Only a few kinds of bond are examined in naming a mode's motion, so it may also stretch others.", "The lines' areas aren't calculated.", "The k-points can move a metal's low modes far: in our tests a denser mesh raised one by half in one metal, and made a large imaginary one real in another.", "The values leave out spin–orbit coupling."], "caution": "Some of these results are doubtful; see the notes after them.", "values": {"lines_allowed_by_symmetry": 9, "strongest_line_cm-1": null, "strongest_line_percent_of_area": null, "strongest_line_efficiency_1e-9_per_cm_per_sr": null, "total_efficiency_1e-9_per_cm_per_sr": null, "lines": [{"frequency_cm-1": 113, "symmetry": "T2g", "kinetic_energy_and_motion": "Re 84%, As 16%"}, {"frequency_cm-1": 155, "symmetry": "Eg", "kinetic_energy_and_motion": "Re 57%, As 43%"}, {"frequency_cm-1": 178, "symmetry": "A1g", "kinetic_energy_and_motion": "Re 97%"}, {"frequency_cm-1": 182, "symmetry": "T2g", "kinetic_energy_and_motion": "As 91%"}, {"frequency_cm-1": 223, "symmetry": "T2g", "kinetic_energy_and_motion": "As 100%"}, {"frequency_cm-1": 227, "symmetry": "Eg", "kinetic_energy_and_motion": "As 62%, Re 38%; stretches Re–As"}, {"frequency_cm-1": 231, "symmetry": "T2g", "kinetic_energy_and_motion": "As 92%; stretches As–As"}, {"frequency_cm-1": 266, "symmetry": "A1g", "kinetic_energy_and_motion": "As 97%; stretches As–As"}, {"frequency_cm-1": 273, "symmetry": "Eg", "kinetic_energy_and_motion": "As 95%; stretches Re–As"}], "optical_modes_by_where_symmetry_allows_them": {"Raman": "2A1g + 3Eg + 4T2g", "infrared": "5T1u", "neither Raman nor infrared": "A2g + A2u + Eu + 3T1g + 3T2u"}}, "structure": {"cell": {"a": 8.794}, "sites": [["Re", "12e", 0.3407, 0, 0], ["As", "12d", 0.25, 0, 0.5], ["As", "16f", 0.1659, 0.1659, 0.1659]], "relaxed_in": "r²SCAN", "starting_structure": "a measured one from the Crystallography Open Database"}, "ground_state": {"method": "r²SCAN", "program": "dft", "energy_above_hull_meV_per_atom": 29, "magnetic_order": "none"}, "notes_on_the_results": {"notes": ["In r²SCAN the crystal has no gap, so any laser would be in resonance.", "A separate calculation of its harmonic spectrum, by frozen waves, found no imaginary mode at its own wavevectors."]}, "run_times": {"this_property": ["r²SCAN DFPT Γ-point phonons with their ground state (20 atoms, 7×7×7 k-mesh): 86 min on 16 vCPUs (Intel Xeon)."]}}